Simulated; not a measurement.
{"material": "amorphous Al₄₉B₃₉Si₁₂ oxynitride with 35% N", "family": "silicate glasses and oxynitrides", "design": {"base": "Al", "second": "B", "second_percent": 39, "third": "Si", "third_percent": 12, "fourth": null, "fourth_percent": 0, "nitrogen": 35}, "nominal_atomic_percent": {"Al": 21.05, "B": 16.76, "N": 19.96, "O": 37.07, "Si": 5.16}, "method": "One cell of this glass, which learned potentials quenched from the melt and DFT then relaxed. One cell's values scatter about the glass's. Springs kept the hot anions from pairing. So fast a quench leaves more disorder than a real glass has, and the composition may really crystallise or unmix. VASP then calculated the cells in r²SCAN+rVV10 at one k-point, without spin. A cell counts as relaxed if no force is over 0.15 eV/Å. A learned potential proposes how the ions follow a strain or a field, and directions in which it slides are pinned. That can leave one cell's modulus a fifth too high. The moduli are Voigt's averages, an upper bound. Neighbours are counted within 1.32 times the cation's usual distance to its three nearest anions, and their means are over the cations. The mean bond length averages each kind of bond's median. The formation energy is from the elements' crystals and molecules, whose runs had their own cutoff and k-meshes, with no correction. The electrons' responses are plain r²SCAN's. The spectrum is of independent electrons on a finer mesh, with the empty bands raised by HSE06's shift. Tauc's line is fitted where α is 30,000 to 200,000 per cm, and no gap is given where it ends well below the cells' lowest transitions. The index is at 633 nm, from ε∞ in a finite field, with that spectrum's dispersion.", "check_against_measurements": {"summary": "Against measurements on dense films and bulk glasses of oxides and oxynitrides, this method's mean error, and its root-mean-square error in a change, were: density 1% low and 5% (45 cases); Young's modulus 18% low and 21% (29 cases); index 1% high and 3% (34 cases); dielectric constant κ 3% low and 37% (76 cases); Tauc gap 13% low and 23% (31 cases, and 1 with no value). Over amorphous materials of all sorts, they were 1% high and 2% for 50 bond lengths, and 1% high and 13% for 53 coordination numbers. No formation energy or thermal conductivity was compared.", "properties": {"density": {"bar": "met", "least_change_taken_as_resolved": "12%"}, "Young's modulus": {"bar": "missed, with an error in a change of 21% (23% among films), against a bar of 11% and 64% for predicting no change", "least_change_taken_as_resolved": "26%"}, "refractive index": {"bar": "missed, with an error in a change of 4.1% among films, against a bar of 3.5% and 19% for predicting no change", "least_change_taken_as_resolved": "7%"}, "dielectric constant κ": {"bar": "missed, with an error in a change of 37% (45% among films), against a bar of 15% and 90% for predicting no change", "least_change_taken_as_resolved": "57%"}, "Tauc gap": {"bar": "missed, with an error in a change of 23%, against a bar of 9% and 39% for predicting no change", "least_change_taken_as_resolved": "26%"}, "mean bond length": {"bar": "missed, with an error in a change of 2.7% among films, against a bar of 2% and 22% for predicting no change", "least_change_taken_as_resolved": "4%"}, "mean coordination number": {"bar": "missed, with an error in a change of 13% (15% among films), against a bar of 10% and 69% for predicting no change", "least_change_taken_as_resolved": "17%"}}}, "atoms_in_the_cell": {"Al": 20, "B": 16, "N": 20, "O": 36, "Si": 6}, "density_g_per_cm3": 2.726, "youngs_modulus_gpa": 145.421, "mean_coordination": 3.738, "mean_bond_length_angstrom": 1.685, "formation_energy_ev_per_atom": -2.208, "bulk_modulus_gpa": 107.931, "shear_modulus_gpa": 57.008, "failures": [], "structure_from_the_learned_potential": {"cubic_cell_side_angstrom": 10.199, "positions_angstrom": {"Al": [[4.795, 4.148, 3.726], [2.043, 5.152, 0.112], [5.191, 2.415, 0.433], [0.736, 9.424, 1.724], [5.392, 9.719, 4.555], [6.658, 6.528, 5.066], [3.096, 3.619, 6.373], [5.678, 2.232, 6.215], [7.62, 3.646, 4.395], [2.588, 8.795, 7.167], [3.738, 0.034, 1.61], [6.874, 6.12, 2.47], [0.399, 6.765, 8.278], [5.929, 4.814, 8.027], [4.8, 4.905, 0.74], [2.562, 7.162, 1.672], [2.224, 5.726, 4.466], [9.724, 9.037, 6.563], [9.622, 5.958, 5.34], [9.967, 0.951, 4.325]], "B": [[5.747, 9.941, 7.355], [5.257, 7.581, 6.708], [0.449, 0.897, 9.585], [0.163, 4.017, 6.987], [1.775, 1.334, 3.195], [9.997, 1.602, 7.119], [7.56, 1.951, 9.97], [3.204, 3.002, 2.226], [7.352, 5.776, 0.083], [7.646, 0.794, 3.858], [8.646, 4.537, 1.887], [4.028, 0.537, 8.867], [2.529, 2.152, 10.111], [6.484, 10.07, 0.631], [8.134, 2.995, 7.8], [4.528, 7.048, 4.099]], "N": [[2.943, 1.634, 2.424], [9.348, 2.942, 6.946], [1.264, 10.138, 3.456], [5.399, 5.911, 3.679], [4.589, 3.496, 1.944], [6.712, 1.346, 0.606], [8.621, 9.991, 3.825], [8.451, 5.754, 1.107], [3.118, 7.227, 3.61], [9.542, 7.48, 9.619], [2.448, 8.934, 1.408], [0.522, 5.13, 4.159], [1.071, 6.13, 1.271], [8.266, 2.62, 9.126], [0.848, 2.276, 3.744], [3.78, 1.359, 10.058], [1.932, 5.979, 8.723], [9.691, 8.132, 2.178], [5.251, 7.915, 5.124], [9.4, 7.795, 5.235]], "O": [[4.089, 4.798, 7.441], [3.899, 7.469, 7.394], [7.28, 5.537, 8.996], [6.169, 6.022, 0.846], [8.268, 2.028, 4.283], [2.236, 4.005, 2.382], [2.214, 6.201, 6.114], [5.342, 9.611, 1.13], [7.962, 5.224, 5.141], [7.493, 7.375, 3.528], [9.944, 5.393, 7.066], [4.019, 9.737, 3.467], [6.335, 0.66, 3.645], [4.031, 2.233, 6.558], [9.728, 3.768, 1.973], [6.015, 6.298, 6.76], [1.349, 1.47, 0.19], [2.614, 9.203, 5.516], [7.447, 9.208, 0.119], [1.438, 3.623, 6.867], [8.638, 9.376, 7.911], [9.931, 10.086, 0.038], [3.542, 6.011, 0.73], [3.079, 10.015, 8.269], [7.528, 4.347, 2.721], [2.526, 3.484, 9.996], [0.348, 1.193, 8.276], [5.933, 3.257, 4.758], [5.365, 0.532, 8.41], [0.897, 8.295, 7.437], [10.027, 0.634, 6.114], [5.366, 3.899, 9.6], [5.903, 8.623, 7.428], [5.93, 0.414, 6.13], [3.342, 4.298, 4.721], [6.819, 3.315, 7.235]], "Si": [[0.744, 3.832, 3.114], [2.599, 9.031, 3.911], [8.806, 8.985, 9.458], [9.823, 6.874, 1.015], [3.011, 6.052, 7.499], [8.881, 8.33, 3.662]]}}, "structure_relaxed_by_dft": {"cubic_cell_side_angstrom": 10.191, "positions_angstrom": {"Al": [[4.793, 4.142, 3.73], [2.042, 5.147, 0.102], [5.208, 2.422, 0.444], [0.75, 9.411, 1.697], [5.377, 9.718, 4.568], [6.658, 6.541, 5.063], [3.094, 3.583, 6.366], [5.689, 2.219, 6.208], [7.615, 3.644, 4.38], [2.58, 8.79, 7.199], [3.738, 0.024, 1.612], [6.868, 6.106, 2.472], [0.385, 6.751, 8.26], [5.919, 4.809, 8.018], [4.803, 4.92, 0.753], [2.545, 7.171, 1.652], [2.214, 5.707, 4.453], [9.706, 9.034, 6.551], [9.603, 5.953, 5.335], [9.949, 0.95, 4.307]], "B": [[5.777, 9.911, 7.375], [5.249, 7.562, 6.709], [0.454, 0.887, 9.568], [0.161, 3.994, 6.966], [1.784, 1.323, 3.188], [9.992, 1.593, 7.106], [7.601, 1.988, 9.995], [3.204, 2.994, 2.229], [7.338, 5.8, 0.079], [7.632, 0.799, 3.839], [8.616, 4.52, 1.873], [4.048, 0.536, 8.88], [2.536, 2.148, 10.101], [6.498, 10.093, 0.653], [8.135, 3.009, 7.814], [4.514, 7.045, 4.097]], "N": [[2.954, 1.621, 2.418], [9.336, 2.928, 6.942], [1.267, 10.101, 3.45], [5.383, 5.915, 3.678], [4.592, 3.494, 1.952], [6.74, 1.373, 0.631], [8.607, 9.991, 3.781], [8.443, 5.737, 1.096], [3.089, 7.226, 3.604], [9.52, 7.472, 9.599], [2.446, 8.93, 1.318], [0.511, 5.113, 4.158], [1.06, 6.116, 1.261], [8.281, 2.693, 9.157], [0.854, 2.262, 3.73], [3.795, 1.377, 10.043], [1.923, 5.981, 8.713], [9.688, 8.128, 2.162], [5.235, 7.912, 5.124], [9.379, 7.793, 5.217]], "O": [[4.072, 4.775, 7.428], [3.89, 7.454, 7.401], [7.252, 5.561, 8.983], [6.155, 6.056, 0.855], [8.276, 2.035, 4.266], [2.231, 3.996, 2.388], [2.214, 6.205, 6.093], [5.35, 9.642, 1.155], [7.949, 5.229, 5.109], [7.484, 7.373, 3.504], [9.928, 5.386, 7.057], [4.01, 9.709, 3.464], [6.312, 0.675, 3.66], [4.035, 2.197, 6.538], [9.694, 3.745, 1.984], [6.002, 6.27, 6.743], [1.352, 1.462, 0.181], [2.636, 9.218, 5.551], [7.443, 9.217, 0.127], [1.44, 3.602, 6.845], [8.615, 9.385, 7.895], [9.919, 10.072, 0.037], [3.527, 6.004, 0.748], [3.097, 10.005, 8.281], [7.484, 4.327, 2.701], [2.512, 3.483, 10.0], [0.349, 1.17, 8.26], [5.935, 3.261, 4.762], [5.392, 0.512, 8.427], [0.885, 8.29, 7.429], [10.02, 0.625, 6.091], [5.369, 3.91, 9.61], [5.917, 8.589, 7.436], [5.957, 0.4, 6.141], [3.339, 4.289, 4.723], [6.81, 3.304, 7.248]], "Si": [[0.734, 3.823, 3.106], [2.596, 9.021, 3.958], [8.788, 8.978, 9.444], [9.811, 6.867, 1.002], [2.996, 6.037, 7.485], [8.868, 8.331, 3.641]]}}, "run_times": ["melt and quench on the learned potential PET-MAD-S 1.6 (with VASP's single points, to correct its pressure), 6 runs (98 to 100 atoms): 5,649 to 6,033 s each on 4 vCPUs (AMD EPYC).", "r²SCAN+rVV10 relaxation in VASP, 6 runs (98 to 100 atoms): 237 to 486 s each on 16 vCPUs (AMD EPYC, Intel Xeon).", "r²SCAN response to a field in VASP, 4 runs (98 to 100 atoms): 485 to 1,083 s each on 16 vCPUs (AMD EPYC, Intel Xeon).", "r²SCAN+rVV10 force constants in VASP, 4 runs (98 to 100 atoms): 467 to 598 s each on 16 vCPUs (AMD EPYC).", "r²SCAN+rVV10 elastic constants in VASP, 6 runs (98 to 100 atoms): 539 to 1,055 s each on 16 vCPUs (AMD EPYC, Intel Xeon).", "HSE06 levels in VASP, 4 runs (98 to 100 atoms): 101 to 133 s each on 16 vCPUs (AMD EPYC, Intel Xeon).", "r²SCAN optical spectrum in VASP, 4 runs (98 to 100 atoms): 388 to 506 s each on 16 vCPUs (AMD EPYC, Intel Xeon)."]}